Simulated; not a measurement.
{"formula": "AlAs", "crystal": "AlAs", "space_group": "F-43m", "property": "how much a point defect lowers the lattice thermal conductivity", "of": {"defect": "Ge on Al's site", "site": "4a (0, 0, 0)", "charge": 1, "unpaired_electrons": 0, "guest's_distance_from_that_site_in_r²SCAN_Å": 0.0, "masses_amu": {"Ge": 72.6, "Al": 27.0}, "1e20_per_cm3_as_percent_of_the_atoms": 0.23}, "series": ["Defects on Al's site in AlAs, at a charge of +1, as scatterers of heat", "Ge on Al's site in AlAs, at each charge, as a scatterer of heat", "Ge on Al's site in different crystals, at a charge of +1, as a scatterer of heat"], "method": {"programs": "VASP 6.6.1 for the forces, phono3py 4.13 for three-phonon scattering and the Boltzmann equation, FourPhonon 1.3 for four-phonon scattering, and our own scripts for the sum over the three lowest branches, isotope scattering (by Tamura's formula), relaxations, force constants and T-matrix", "steps": ["The defect's spin and starting structure were taken from a separate search of ours in VASP, among several structures.", "It was relaxed in r²SCAN in supercells of 64 and 216 sites, and from r²SCAN's structure in HSE06 and in PBEsol in 64, each at that method's own lattice constants, in a uniform background charge. Since one k-point can distort a defect in the small supercell, r²SCAN relaxed it there with 4 symmetric ones, and the force that one alone then leaves was taken out of the other two methods' relaxations. Its distances and stretching constants are given for the large supercell in r²SCAN, and for the small one in the other two.", "In each of those, force constants were calculated for the guest and its first neighbours, and for any far-moved or spin-bearing atoms and their neighbours, by moves of ±0.02 Å, with symmetry used for equivalent atoms. In r²SCAN's small supercell that was done for the nearest 17 atoms, out to about the second neighbours, and every method takes the outer ones' part from there. HSE06 and PBEsol take the change from the small supercell to the large one from r²SCAN. Further out, to about 11 Å, the change in the force constants comes from the defect's strain and the pure crystal's third-order constants.", "Each phonon's rate of scattering is the T-matrix's, which holds to all orders for one defect in an endless crystal (after Mingo and others, 2010). It's averaged over the defect's orientations, multiplied by the concentration, and added to the phonon's other rates. A rate that is given for a frequency is a weighted mean over the phonons within about 12% of it, each scaled to it as the fourth power (or within about 20% and as the square, for the pure crystal's). So near a sharp resonance it can be far from the rate at that very frequency. Mass and bonds interfere, so their separate parts don't add up to the whole. A resonance here is a frequency at which one scattering channel's phase shift rises through an odd multiple of π/2, where that channel scatters as strongly as it can. It may be sharp or very broad, and is counted only if the shift goes on by at least 0.1π before it falls back. The shifts are found with the crystal's spectrum smoothed over about 0.2% of its highest frequency, so a resonance that needs a sharper feature of that spectrum, such as a flat band's edge, isn't counted. In 200 tests on coarser grids of frequencies and wavevectors, 96% gave the same result within 3%. In the others the lowest resonance moved by up to 60%, or was found on only one grid.", "The pure crystal was relaxed in each method, at 0 K and with no thermal expansion. HSE06's was relaxed in r²SCAN with the hybrid's change in the forces and stress added, as found in a supercell of 64 atoms.", "Its harmonic force constants come from moving each atom by ±0.02 Å, in r²SCAN in a supercell of 216 atoms. HSE06's and PBEsol's are those, plus the method's own difference from r²SCAN in 64 atoms. Each supercell has one k-point, away from Γ, and a cutoff of 420 eV. The dipoles' long-range part has VASP's Born charges in PBEsol, and the electronic permittivity in r²SCAN from our DFT code. It's multiplied by 0.99 in HSE06 and 0.89 in PBEsol, as fitted to their distant force constants.", "Its third- and fourth-order constants were fitted to the forces in small, randomly shaken supercells, in r²SCAN and in PBEsol. HSE06 has no fit of its own. It takes r²SCAN's, with the third order multiplied by 1.01, the ratio of the two methods' cubic forces in one shaken supercell.", "The conductivity is the lattice's alone, with three-phonon, four-phonon and natural isotope scattering, and is a mean over directions unless one is named. Relaxation times were summed over a mesh of 29,791 wavevectors, except in the three lowest branches, which our own script summed over 6,000 distinct ones that crowd towards Γ. There the three- and four-phonon rates are interpolated, with the three-phonon ones near Γ calculated on meshes two and four times as fine. For longer waves than were calculated, both are taken to fall as the square of the frequency. What the full solution of the Boltzmann equation adds to the relaxation times' result was taken from a mesh of 9,261 wavevectors, and the tunnelling between branches was added."], "known_error": "This method missed our pass mark against measurements at 300 K. For 11 impurities that give few free carriers, r²SCAN's added thermal resistivity is typically off by a factor of 1.6, either way, where the mark was 1.5. The worst three are off by 2.5 to 3, and the conductivity itself typically by 22%. Of 21 pairs of their samples that differ clearly, 15 are in the right order. A twelfth impurity gave no result. It's much worse for dopants that give free carriers. For five in Si, 3C-SiC and GaN, the measured added resistivity is typically four times r²SCAN's, and can be far more, probably because the carriers' own scattering is left out. So these values aren't those of a crystal with that many free carriers. The change in the force constants is cut off beyond the nearest atoms, in every method alike. Against r²SCAN's own forces for a frozen sound wave, on ten dopants, that put the bonds' part of the scattering off by about 10% in the middle of the acoustic band, and by a typical factor of 1.5 (2.7 at worst) at the lowest frequencies tested, either way. Against published calculations of 12 defects, r²SCAN's added resistivity is within 40% for nine. For three shallow dopants it's about two to four times smaller than theirs, which we haven't explained."}, "results": {"r²SCAN": {"mean_conductivity_at_300_K_without_free_carriers_W_per_m_K": {"pure": 99.9, "1e17 per cm³": 99.9, "1e18 per cm³": 99.0, "1e19 per cm³": 91.5, "1e20 per cm³": 59.5, "1e21 per cm³": 24.2}, "defects_per_cm3_that_lower_it_by": {"a tenth": 1.2e+19, "half": 1.7e+20}, "with_1e20_defects_per_cm3": {"fall_at_300_K_percent": 40, "added_thermal_resistivity_at_300_K_m_K_per_kW": 6.8, "conductivity_at_300_K_with_part_of_the_scattering_W_per_m_K": {"the change of mass alone": 60.9, "the change of the bonds alone": 81.1}, "other_conductivities_W_per_m_K": {"at 200 K": {"pure": 173, "with_defects": 85.5}, "at 400 K": {"pure": 68.4, "with_defects": 45.9}, "at 600 K": {"pure": 39.9, "with_defects": 30.8}, "with boundaries that limit free paths to 20 nm, at 300 K": {"pure": 9.52, "with_defects": 8.33}, "with boundaries that limit free paths to 100 nm, at 300 K": {"pure": 27.6, "with_defects": 20.5}, "with boundaries that limit free paths to 1000 nm, at 300 K": {"pure": 68.7, "with_defects": 41.4}}, "below_which_half_of_the_heat_is_carried_by_relaxation_times_at_300_K": {"frequency_THz": {"pure": 2.5}, "free_path_nm": {"pure": 350}}, "mean_scattering_rates_of_phonons_at_300_K_per_ns": {"0.5 THz": {"by_the_defects": 0.0069, "by_their_mass_alone": 0.006, "by_their_bonds_alone": 0.0011, "in_the_pure_crystal": 1.0}, "1 THz": {"by_the_defects": 0.13, "by_their_mass_alone": 0.12, "by_their_bonds_alone": 0.025, "in_the_pure_crystal": 3.3}, "1.5 THz": {"by_the_defects": 0.85, "by_their_mass_alone": 0.87, "by_their_bonds_alone": 0.17, "in_the_pure_crystal": 4.8}, "2 THz": {"by_the_defects": 4.2, "by_their_mass_alone": 5.6, "by_their_bonds_alone": 0.91, "in_the_pure_crystal": 7.1}, "3 THz": {"by_the_defects": 28, "by_their_mass_alone": 26, "by_their_bonds_alone": 12, "in_the_pure_crystal": 18}, "4 THz": {"by_the_defects": 17, "by_their_mass_alone": 15, "by_their_bonds_alone": 7.9, "in_the_pure_crystal": 54}}}, "lowest_resonance": "none up to 4.5 THz, below which over 90% of the pure crystal's heat is carried", "the_guest's_neighbours": [{"to": "4 As", "distance_Å": 2.46, "stretching_constant_eV_per_Å2": 6.0}], "Al's_neighbours_in_the_pure_crystal": [{"to": "4 As", "distance_Å": 2.46, "stretching_constant_eV_per_Å2": 5.8}], "principal_stiffnesses_against_moving_that_atom_alone_eV_per_Å2": {"Ge": [11.5, 11.5, 11.5], "Al in the pure crystal": [10.1, 10.1, 10.1]}}, "HSE06": {"mean_conductivity_at_300_K_without_free_carriers_W_per_m_K": {"pure": 99.6, "1e17 per cm³": 99.5, "1e18 per cm³": 98.7, "1e19 per cm³": 92.0, "1e20 per cm³": 61.4, "1e21 per cm³": 24.8}, "defects_per_cm3_that_lower_it_by": {"a tenth": 1.4e+19, "half": 1.9e+20}, "with_1e20_defects_per_cm3": {"fall_at_300_K_percent": 38, "added_thermal_resistivity_at_300_K_m_K_per_kW": 6.2, "conductivity_at_300_K_with_part_of_the_scattering_W_per_m_K": {"the change of mass alone": 61.3, "the change of the bonds alone": 80.6}, "other_conductivities_W_per_m_K": {"at 200 K": {"pure": 173, "with_defects": 88.6}, "at 400 K": {"pure": 68.3, "with_defects": 47.1}, "at 600 K": {"pure": 40.2, "with_defects": 31.6}, "with boundaries that limit free paths to 20 nm, at 300 K": {"pure": 9.58, "with_defects": 8.43}, "with boundaries that limit free paths to 100 nm, at 300 K": {"pure": 27.6, "with_defects": 21.0}, "with boundaries that limit free paths to 1000 nm, at 300 K": {"pure": 68.2, "with_defects": 42.7}}, "below_which_half_of_the_heat_is_carried_by_relaxation_times_at_300_K": {"frequency_THz": {"pure": 2.5}, "free_path_nm": {"pure": 360}}, "mean_scattering_rates_of_phonons_at_300_K_per_ns": {"0.5 THz": {"by_the_defects": 0.007, "by_their_mass_alone": 0.006, "by_their_bonds_alone": 0.0011, "in_the_pure_crystal": 1.1}, "1 THz": {"by_the_defects": 0.13, "by_their_mass_alone": 0.12, "by_their_bonds_alone": 0.025, "in_the_pure_crystal": 3.3}, "1.5 THz": {"by_the_defects": 0.81, "by_their_mass_alone": 0.89, "by_their_bonds_alone": 0.17, "in_the_pure_crystal": 4.5}, "2 THz": {"by_the_defects": 3.8, "by_their_mass_alone": 5.9, "by_their_bonds_alone": 1.0, "in_the_pure_crystal": 7.2}, "3 THz": {"by_the_defects": 26, "by_their_mass_alone": 26, "by_their_bonds_alone": 13, "in_the_pure_crystal": 19}, "4 THz": {"by_the_defects": 16, "by_their_mass_alone": 15, "by_their_bonds_alone": 9.5, "in_the_pure_crystal": 46}}}, "lowest_resonance": "none up to 4.5 THz, below which over 90% of the pure crystal's heat is carried", "the_guest's_neighbours": [{"to": "4 As", "distance_Å": 2.46, "stretching_constant_eV_per_Å2": 6.5}], "Al's_neighbours_in_the_pure_crystal": [{"to": "4 As", "distance_Å": 2.46, "stretching_constant_eV_per_Å2": 5.9}], "principal_stiffnesses_against_moving_that_atom_alone_eV_per_Å2": {"Ge": [12.0, 12.0, 12.0], "Al in the pure crystal": [10.2, 10.2, 10.2]}}, "PBEsol": {"mean_conductivity_at_300_K_without_free_carriers_W_per_m_K": {"pure": 70.6, "1e17 per cm³": 70.6, "1e18 per cm³": 70.2, "1e19 per cm³": 67.0, "1e20 per cm³": 49.0, "1e21 per cm³": 21.5}, "defects_per_cm3_that_lower_it_by": {"a tenth": 2.1e+19, "half": 2.9e+20}, "with_1e20_defects_per_cm3": {"fall_at_300_K_percent": 31, "added_thermal_resistivity_at_300_K_m_K_per_kW": 6.3, "conductivity_at_300_K_with_part_of_the_scattering_W_per_m_K": {"the change of mass alone": 50.0, "the change of the bonds alone": 60.6}, "other_conductivities_W_per_m_K": {"at 200 K": {"pure": 122, "with_defects": 72.4}, "at 400 K": {"pure": 48.3, "with_defects": 36.7}, "at 600 K": {"pure": 28.2, "with_defects": 23.7}, "with boundaries that limit free paths to 20 nm, at 300 K": {"pure": 8.2, "with_defects": 7.26}, "with boundaries that limit free paths to 100 nm, at 300 K": {"pure": 21.5, "with_defects": 16.9}, "with boundaries that limit free paths to 1000 nm, at 300 K": {"pure": 47.8, "with_defects": 33.3}}, "below_which_half_of_the_heat_is_carried_by_relaxation_times_at_300_K": {"frequency_THz": {"pure": 2.1}, "free_path_nm": {"pure": 310}}, "mean_scattering_rates_of_phonons_at_300_K_per_ns": {"0.5 THz": {"by_the_defects": 0.0089, "by_their_mass_alone": 0.0076, "by_their_bonds_alone": 0.0015, "in_the_pure_crystal": 1.4}, "1 THz": {"by_the_defects": 0.17, "by_their_mass_alone": 0.16, "by_their_bonds_alone": 0.039, "in_the_pure_crystal": 3.4}, "1.5 THz": {"by_the_defects": 1.2, "by_their_mass_alone": 1.4, "by_their_bonds_alone": 0.29, "in_the_pure_crystal": 5.1}, "2 THz": {"by_the_defects": 7.2, "by_their_mass_alone": 13, "by_their_bonds_alone": 2.9, "in_the_pure_crystal": 14}, "3 THz": {"by_the_defects": 26, "by_their_mass_alone": 16, "by_their_bonds_alone": 16, "in_the_pure_crystal": 35}, "4 THz": {"by_the_defects": 15, "by_their_mass_alone": 12, "by_their_bonds_alone": 15, "in_the_pure_crystal": 43}}}, "lowest_resonance": "none up to 4.4 THz, below which over 90% of the pure crystal's heat is carried", "the_guest's_neighbours": [{"to": "4 As", "distance_Å": 2.47, "stretching_constant_eV_per_Å2": 6.0}], "Al's_neighbours_in_the_pure_crystal": [{"to": "4 As", "distance_Å": 2.46, "stretching_constant_eV_per_Å2": 5.8}], "principal_stiffnesses_against_moving_that_atom_alone_eV_per_Å2": {"Ge": [10.9, 10.9, 10.9], "Al in the pure crystal": [9.6, 9.6, 9.6]}}}, "agreement": "At 300 K, 1e20 of these defects per cm³ lower the mean conductivity by 40% in r²SCAN, 38% in HSE06 and 31% in PBEsol. So the methods agree closely on the added resistivity, whose largest value is 1.09 times the smallest. Beside that of the Al that it replaces, the guest's mean stiffness is 14% higher in r²SCAN, 18% higher in HSE06 and 14% higher in PBEsol. In every method the change of mass alone scatters more than that of the bonds. None of them has a resonance in the range that was searched.", "structure": {"host": {"cell_in_Å": {"r²SCAN": {"a": 5.677}, "HSE06": {"a": 5.676}, "PBEsol": {"a": 5.682}}, "sites_in_r²SCAN": [["Al", "4a", 0.0, 0.0, 0.0], ["As", "4c", 0.25, 0.25, 0.25]], "starting_structure": "a measured one from the Crystallography Open Database"}, "the_guest's_place_in_r²SCAN_as_fractions_of_the_cell": [0.0, 0.0, 0.0], "nearby_atoms_in_r²SCAN_in_Å_from_the_guest_with_x_along_a_and_y_in_the_plane_of_a_and_b": [["Ge", 0.0, 0.0, 0.0], ["As", 1.42, 1.42, 1.42], ["As", -1.42, -1.42, 1.42], ["As", -1.42, 1.42, -1.42], ["As", 1.42, -1.42, -1.42], ["Al", -2.85, -2.85, -0.03], ["Al", -2.85, -0.03, -2.85], ["Al", 2.85, -0.03, 2.85], ["Al", 0.03, -2.85, 2.85], ["Al", 2.85, -2.85, 0.03], ["Al", -0.03, -2.85, -2.85], ["Al", -2.85, 2.85, 0.03], ["Al", -2.85, 0.03, 2.85], ["Al", -0.03, 2.85, 2.85], ["Al", 2.85, 2.85, -0.03], ["Al", 0.03, 2.85, -2.85], ["Al", 2.85, 0.03, -2.85]]}, "notes": {"on all the methods": ["These values are for this defect alone, spread at random, with no clusters or precipitates. The higher concentrations may be far more than the crystal can dissolve.", "A charged defect comes with free carriers or with other defects that balance its charge, and their own scattering is left out, as is any heat that carriers conduct. For a shallow dopant, the free carriers can scatter more than the dopant does.", "The charge's pull on the ions is included only within the supercell. In 16 tests in r²SCAN, carrying it on to 11 Å by Coulomb's law typically raised the added resistivity by about 10% (from −4 to +21%), so it's probably a little low here, unless other charges screen that pull. The rates at the lowest frequencies typically rose by half, and at most nearly threefold, while some others fell. In 56 more tests it moved the lowest resonance by over 10% in about a tenth, and at most by a factor of two.", "Spin–orbit coupling is left out.", "In r²SCAN, the added resistivity at 1e20 per cm³ changes by 0.7% without the finest mesh of wavevectors, by relaxation times, and by 8.4% if the second neighbours' own force constants come from the strain alone.", "The pure crystal's own force constants and scattering rates were calculated once beforehand, in 100 core-hours, which the runs below leave out.", "VASP prints its BRMIX warning once in a charged cell's first, rough run, since that starts from neutral atoms' density. That one is harmless."]}, "run_times": ["r²SCAN relaxation in VASP, 2 runs (64 to 216 atoms): 249 to 1,117 s each on 32 vCPUs (AMD EPYC).", "r²SCAN relaxation in VASP (64 atoms): 59 s on 16 vCPUs (AMD EPYC).", "r²SCAN force constants in VASP (64 atoms): 727 s on 16 vCPUs (AMD EPYC).", "the change in the force constants, and the supercell's stability, 4 runs: 2 s each on 4 vCPUs (AMD EPYC, Intel Xeon).", "r²SCAN force constants in VASP, 2 runs (216 atoms): 1,042 to 1,121 s each on 32 vCPUs (AMD EPYC).", "the T-matrix, and the Boltzmann equation in phono3py, 3 runs: 398 to 425 s each on 16 vCPUs (AMD EPYC).", "the scattering's phase shifts, for any resonances, 3 runs: 75 to 82 s each on 16 vCPUs (AMD EPYC, Intel Xeon).", "HSE06 relaxation in VASP (64 atoms): 402 s on 16 vCPUs (AMD EPYC).", "HSE06 force constants in VASP (64 atoms): 1,639 s on 16 vCPUs (AMD EPYC).", "PBEsol relaxation in VASP (64 atoms): 55 s on 16 vCPUs (AMD EPYC).", "PBEsol force constants in VASP (64 atoms): 119 s on 16 vCPUs (AMD EPYC)."]}